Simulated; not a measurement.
{"material": "amorphous Ge₃₁As₁₂Te₄₇Se₁₀", "family": "infrared chalcogenide glasses", "design": {"base": "Te", "second": "As", "second_percent": 12, "third": "Se", "third_percent": 10, "fourth": "Ge", "fourth_percent": 31}, "nominal_atomic_percent": {"As": 12.0, "Ge": 31.0, "Se": 10.0, "Te": 47.0}, "method": "One cell of this glass, which learned potentials quenched from the melt and DFT then relaxed. One cell's values scatter about the glass's. The melts were cooled under a load, which was chosen to bring six trial glasses near their measured densities. So fast a quench leaves more disorder than a real glass has, and the composition may really crystallise or unmix. VASP then calculated the cells in r²SCAN+rVV10 at one k-point, without spin. A cell counts as relaxed if no force is over 0.15 eV/Å. A learned potential proposes how the ions follow a strain or a field, and directions in which it slides are pinned. That can leave one cell's modulus a fifth too high. The moduli are Voigt's averages, an upper bound. Neighbours are counted within 0.4 Å of the sum of their covalent radii but not across four-membered rings, and their means are over the atoms. The mean bond length averages each kind of bond's median. The formation energy is from the elements' crystals and molecules, whose runs had their own cutoff and k-meshes, with no correction. The electrons' responses are plain r²SCAN's. The spectrum is of independent electrons on a finer mesh, with the empty bands raised by HSE06's shift. Tauc's line is fitted where α is 100,000 to 400,000 per cm. The index is at 1550 nm, from that spectrum alone. The index leaves out the defects' absorption, below the Tauc gap or under 0.25 eV in r²SCAN. A nearly gapless cell's index can be a fifth from the others'.", "check_against_measurements": {"summary": "Against measurements on chalcogenide films and glasses, this method's mean error, and its root-mean-square error in a change, were: density 3% low and 4% (32 cases, and 1 with no value); Young's modulus 14% low and 20% (32 cases); index 7% high and 11% (18 cases); dielectric constant κ 4% high and 24% (8 cases, and 2 with no value); Tauc gap 22% low and 29% (27 cases). Over amorphous materials of all sorts, they were 1% high and 2% for 50 bond lengths, and 1% high and 13% for 53 coordination numbers. Between like materials the Tauc gap did no better than predicting no change. There were too few cases to judge dielectric constant κ. No formation energy or thermal conductivity was compared.", "properties": {"density": {"bar": "met", "least_change_taken_as_resolved": "10%"}, "Young's modulus": {"bar": "missed, with an error in a change of 20%, against a bar of 13% and 44% for predicting no change", "least_change_taken_as_resolved": "22%"}, "refractive index": {"bar": "missed, with an error in a change of 11%, against a bar of 3.5% and 22% for predicting no change", "least_change_taken_as_resolved": "13%"}, "mean bond length": {"bar": "missed, with an error in a change of 2.7% among films, against a bar of 2% and 22% for predicting no change", "least_change_taken_as_resolved": "4%"}, "mean coordination number": {"bar": "missed, with an error in a change of 13% (15% among films), against a bar of 10% and 69% for predicting no change", "least_change_taken_as_resolved": "17%"}}, "failed": {"Tauc gap, between like materials": "an error in a change of 29%, against a bar of 9% and 24% for predicting no change"}}, "atoms_in_the_cell": {"As": 12, "Ge": 31, "Se": 10, "Te": 47}, "density_g_per_cm3": 5.221, "youngs_modulus_gpa": 22.129, "mean_coordination": 2.74, "mean_bond_length_angstrom": 2.619, "formation_energy_ev_per_atom": 0.037, "bulk_modulus_gpa": 17.19, "shear_modulus_gpa": 8.607, "failures": [], "structure_from_the_learned_potential": {"cubic_cell_side_angstrom": 14.615, "positions_angstrom": {"As": [[7.086, 6.846, 5.419], [7.225, 8.509, 3.592], [2.799, 0.908, 2.218], [4.018, 4.41, 10.396], [0.678, 13.411, 8.139], [0.523, 5.483, 0.661], [4.388, 4.75, 6.64], [2.974, 13.179, 7.249], [12.867, 13.608, 3.311], [14.53, 4.401, 11.714], [4.664, 6.66, 5.131], [9.109, 6.129, 8.846]], "Ge": [[12.256, 5.769, 6.468], [6.988, 5.192, 12.697], [9.648, 2.921, 11.6], [9.592, 7.948, 3.185], [1.865, 4.827, 6.691], [7.713, 10.518, 10.134], [1.567, 4.775, 9.969], [10.961, 0.213, 7.156], [8.877, 1.731, 13.608], [9.532, 8.245, 7.583], [11.281, 5.787, 10.013], [4.942, 5.037, 3.102], [14.256, 14.439, 0.014], [5.489, 1.851, 4.458], [1.276, 10.488, 10.059], [2.627, 8.393, 10.58], [4.303, 12.43, 3.621], [10.909, 2.067, 9.62], [6.091, 8.599, 9.835], [10.934, 9.187, 11.599], [1.512, 3.236, 0.247], [13.341, 10.243, 13.911], [1.599, 11.617, 1.378], [0.34, 10.365, 3.57], [7.286, 13.333, 4.733], [0.761, 7.132, 3.794], [10.401, 13.66, 3.587], [11.117, 3.012, 4.268], [7.117, 0.54, 10.213], [3.728, 1.009, 7.567], [4.328, 12.564, 9.846]], "Se": [[5.757, 11.483, 5.203], [3.732, 2.637, 0.829], [7.271, 8.754, 6.971], [9.307, 1.76, 7.879], [12.525, 11.206, 11.866], [3.927, 10.952, 1.818], [4.534, 5.653, 12.369], [4.764, 5.992, 8.683], [10.219, 4.567, 5.791], [6.887, 3.659, 4.021]], "Te": [[4.762, 9.116, 12.318], [1.382, 13.046, 10.69], [14.547, 4.773, 4.798], [14.597, 1.78, 1.876], [3.558, 9.985, 8.586], [12.131, 14.394, 9.458], [5.534, 14.582, 2.497], [6.316, 0.671, 6.59], [11.837, 8.085, 14.119], [12.821, 7.809, 10.092], [7.46, 14.269, 12.877], [9.982, 12.837, 12.474], [2.487, 6.636, 1.912], [10.884, 4.989, 12.491], [2.088, 13.761, 14.165], [8.46, 10.595, 12.691], [13.087, 11.656, 4.985], [6.949, 12.643, 8.875], [12.738, 0.962, 12.829], [10.113, 10.39, 8.993], [6.552, 6.876, 1.652], [4.405, 0.733, 10.29], [8.686, 12.2, 2.301], [4.761, 11.882, 12.444], [2.957, 2.378, 4.582], [0.823, 6.573, 12.936], [1.634, 8.92, 5.421], [1.338, 2.733, 8.246], [10.951, 1.217, 0.454], [10.237, 9.858, 1.399], [1.599, 2.47, 12.387], [13.368, 8.305, 2.702], [7.38, 3.554, 10.564], [0.933, 6.701, 8.287], [8.276, 7.339, 10.999], [9.259, 1.399, 3.251], [12.121, 4.587, 2.409], [1.263, 9.808, 14.044], [9.468, 5.597, 1.913], [7.312, 3.304, 0.216], [12.767, 1.361, 5.544], [14.262, 10.976, 8.051], [12.63, 3.889, 8.841], [2.048, 13.116, 4.731], [12.659, 12.41, 0.837], [11.114, 8.325, 5.408], [9.807, 12.739, 6.015]]}}, "structure_relaxed_by_dft": {"cubic_cell_side_angstrom": 14.675, "positions_angstrom": {"As": [[7.229, 6.912, 5.472], [7.472, 8.591, 3.674], [2.893, 0.974, 2.129], [3.964, 4.581, 10.367], [0.421, 13.505, 7.875], [0.312, 5.382, 0.559], [4.444, 4.798, 6.578], [2.773, 13.319, 7.116], [12.853, 13.783, 3.506], [14.522, 4.784, 11.618], [4.806, 6.757, 5.118], [9.192, 6.156, 8.994]], "Ge": [[12.364, 5.756, 6.675], [7.018, 5.335, 12.811], [9.553, 2.827, 11.727], [9.808, 7.911, 3.222], [1.914, 5.045, 6.653], [7.921, 10.378, 10.153], [1.572, 5.151, 9.914], [10.787, 14.671, 7.227], [8.78, 1.844, 13.827], [9.733, 8.176, 7.575], [11.353, 5.568, 10.074], [5.224, 5.154, 3.123], [14.221, 14.321, 14.497], [5.54, 1.9, 4.466], [0.836, 11.123, 10.723], [2.445, 9.054, 10.74], [4.349, 12.57, 3.577], [10.752, 1.815, 9.754], [6.039, 8.653, 9.841], [11.147, 9.08, 11.593], [1.278, 3.129, 0.027], [13.653, 10.176, 14.018], [1.639, 11.896, 1.307], [0.332, 10.534, 3.487], [7.281, 13.453, 4.647], [0.734, 7.156, 3.817], [10.365, 13.717, 3.573], [11.161, 2.935, 4.354], [7.124, 0.63, 10.288], [3.622, 1.059, 7.364], [4.844, 12.463, 10.047]], "Se": [[5.777, 11.556, 5.134], [3.578, 2.672, 0.575], [7.422, 8.778, 7.066], [9.187, 1.606, 7.916], [13.288, 11.029, 11.813], [3.999, 11.218, 1.69], [4.562, 5.823, 12.329], [4.808, 6.078, 8.609], [10.365, 4.444, 5.968], [6.964, 3.766, 4.274]], "Te": [[4.703, 9.102, 12.4], [1.098, 13.747, 10.488], [14.465, 4.887, 4.947], [14.604, 1.557, 1.736], [3.871, 10.301, 8.787], [11.813, 14.085, 9.534], [5.591, 0.101, 2.439], [6.255, 0.631, 6.607], [12.04, 8.09, 14.194], [12.957, 7.56, 10.177], [7.216, 14.496, 13.06], [9.581, 13.017, 12.796], [2.32, 5.95, 2.122], [10.955, 4.803, 12.57], [1.897, 13.701, 13.695], [8.475, 10.56, 12.746], [13.141, 11.748, 5.073], [7.245, 12.705, 9.044], [12.629, 0.965, 12.903], [10.318, 10.337, 8.992], [6.762, 6.97, 1.742], [4.343, 0.418, 10.086], [8.755, 12.197, 2.237], [4.829, 11.893, 12.595], [2.963, 2.377, 4.46], [1.032, 6.648, 13.068], [1.808, 9.045, 5.211], [1.352, 3.042, 8.287], [10.907, 1.168, 0.5], [10.334, 9.794, 1.358], [1.281, 2.586, 12.17], [13.4, 8.322, 2.765], [7.282, 3.581, 10.739], [1.171, 7.068, 8.167], [8.662, 7.486, 11.165], [9.2, 1.413, 3.412], [12.227, 4.49, 2.488], [1.426, 9.64, 14.591], [9.643, 5.541, 1.941], [7.153, 3.421, 0.311], [12.753, 1.088, 5.579], [14.506, 10.961, 8.254], [12.66, 3.488, 9.083], [2.038, 13.204, 4.601], [12.735, 12.303, 0.812], [11.462, 8.199, 5.387], [9.707, 12.656, 5.931]]}}, "run_times": ["melt and quench on a learned NEP in LAMMPS, and an anneal on PET-MAD-S 1.6, 6 runs (100 atoms): 987 to 1,031 s each on 4 vCPUs (AMD EPYC).", "r²SCAN+rVV10 relaxation in VASP, 6 runs (100 atoms): 423 to 1,277 s each on 16 vCPUs (AMD EPYC, Intel Xeon).", "r²SCAN response to a field in VASP, with no result: 162 s on 16 vCPUs (AMD EPYC).", "r²SCAN+rVV10 elastic constants in VASP, 6 runs (100 atoms): 854 to 1,339 s each on 16 vCPUs (AMD EPYC, Intel Xeon).", "HSE06 levels in VASP, 4 runs (100 atoms): 171 to 269 s each on 16 vCPUs (AMD EPYC).", "r²SCAN optical spectrum in VASP, 4 runs (100 atoms): 459 to 985 s each on 16 vCPUs (AMD EPYC).", "r²SCAN response to a field in VASP, 3 runs (100 atoms): 1,473 to 3,266 s each on 16 vCPUs (AMD EPYC, Intel Xeon).", "r²SCAN+rVV10 force constants in VASP, 3 runs (100 atoms): 476 to 681 s each on 16 vCPUs (AMD EPYC)."]}